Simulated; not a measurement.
{"material": "amorphous SiO₂/largely crystalline HfO₂ with an oxide layer of 50% Gd and 50% La", "family": "dipole layers between amorphous silica and largely crystalline hafnia", "design": {"dopant": "La", "codopant": "Gd", "share": 50}, "added_cations_1e14_per_cm2": {"Gd": 3.63, "La": 3.63}, "method": "Learned potentials made this structure. NEP89 quenched the two films, and PET-MAD relaxed them, and then, with every mass set to 25 u, melted the middle of the stack at 5000 K, held it at 3200 K for 4.5 ps, cooled it to 1400 K in 9 ps and then to 100 K, and relaxed it. r²SCAN in VASP at 420 eV (PAW, Γ point, dipole correction) then relaxed it for up to 12 steps, towards 0.12 eV/Å. Atoms tagged 0 stayed where the potentials put them, and those tagged 2 moved as one body. A threshold shift is the vacuum step of a blank, which is the same stack with a layer of HfO₂, less this stack's. The learned potential is poor for open 4f shells, so it melted Y in place of Gd, and only the DFT relaxation tells the two apart. There Gd is trivalent, with its 4f electrons held in the core, so their levels are left out of the gap. Our DFT code has no PAW file of Eu, Gd or Yb with 4f in the core, so VASP calculated these cells. The undoped ones are our DFT code's.", "check_against_measurements": "This method missed its check: for six elements, differences between mean shifts were 0.32 V off, where 0.25 was allowed and predicting no change gives 0.44. That supports a large change's direction, and not its size. The other quantities are unchecked. Measured with Gd alone, in other stacks: about −0.35 V from a cap of unknown dose, though +0.11 V without the gate's silicon overlayer (Caraveo-Frescas et al., Applied Physics Letters, 2012).", "limits": "There is no silicon channel, gate metal or fixed charge, and the layer was put at the interface by hand. The potentials have no explicit long-range electrostatics. PET-MAD's energies favour large dipoles more than r²SCAN's do, so it probably exaggerates differences between layers. The slab's free faces can set its gap. The melt's height is fixed by an assumed volume for each oxide, which the added thickness mostly repeats.", "note": "This is one small glass. Its step scatters from glass to glass by 0.6 to 1.2 V, depending on the layer, so only the mean of many is a prediction. A state's shares are of its weight inside VASP's PAW spheres, and another division would give other shares.", "zero_of_the_shifts": "The blank only adds HfO₂ to HfO₂, which should shift nothing, yet its vacuum step lies 0.26 ± 0.05 V from that of the stack with no layer, for an unknown cause. So the zero of these shifts is unsure by about that much, and those from the blank were mostly more negative than the measured ones.", "threshold_shift_of_all_cells_V": {"mean": -0.617, "standard_error": 0.077, "cells": 128, "mean_from_the_stack_with_no_layer": -0.352}, "r2SCAN": {"vacuum_step_hafnia_less_silica_eV": -0.475, "slab_gap_eV": 4.076, "highest_filled_state_shares": {"O": 0.94, "Si": 0.0, "Hf": 0.06, "Gd": 0.0, "La": 0.0}, "lowest_empty_state_shares": {"O": 0.07, "Si": 0.02, "Hf": 0.03, "Gd": 0.04, "La": 0.84}, "threshold_shift_V": -1.113, "largest_force_left_eV_per_angstrom": 0.23, "dopants": {"Gd": {"effective_coordination_number": 5.48, "oxygen_bond_angstrom": 2.277, "share_of_its_oxygens_on_Si": 0.33, "share_of_its_oxygens_on_Hf": 0.76}, "La": {"effective_coordination_number": 5.54, "oxygen_bond_angstrom": 2.422, "share_of_its_oxygens_on_Si": 0.52, "share_of_its_oxygens_on_Hf": 0.57}}, "Si_O_Si_bridges": 41, "oxygens_on_one_Si": 14, "O_O_bonds": 0}, "structure_from_the_learned_potentials": {"cell_angstrom": [10.5, 10.5, 29.0], "elements": "O Si O O Si O O O O O O O Si Si O O Si Si O O Si O O O O O O Si Si O Si Si O Si Si Si O Si O O O Si Si O O O O O Si Si O O Si Si O O O O O O Si O O O O Si O O O O Si O O O O Hf O O Hf O O O O O O O Hf O O O O O O Hf O O O O Hf O O O Hf Hf O O Hf Hf O O O O O O O O Hf O Hf O Hf Hf O Hf O Hf O Hf O Hf Hf O Hf O O Hf O Hf Hf O O Hf O Hf O O O Gd La La Gd O O O La O O O O Gd La Gd O O", "tags": "11101010001001110000010010011111101100010101111100010010000101001011001012222211221111222121212211221211112221111112122212222121211121212221121111111111111111111111", "positions_angstrom": [[1.84, 7.746, 9.81], [10.144, 3.769, 14.166], [8.661, 2.568, 11.73], [10.174, 3.996, 5.144], [4.695, 1.879, 11.062], [6.128, 1.006, 5.622], [3.797, 3.214, 10.635], [4.032, 7.667, 8.246], [0.287, 7.834, 7.46], [8.171, 8.088, 7.81], [4.054, 3.323, 13.683], [9.475, 1.37, 5.536], [5.433, 10.312, 6.516], [3.896, 4.494, 9.482], [9.914, 8.73, 9.808], [7.813, 1.262, 9.803], [9.619, 8.668, 8.21], [2.504, 10.096, 6.778], [2.319, 4.42, 5.523], [2.261, 8.677, 5.976], [0.765, 8.012, 5.916], [7.032, 7.043, 9.908], [1.303, 0.606, 6.405], [10.314, 9.224, 5.305], [0.136, 7.517, 11.97], [5.412, 8.695, 6.199], [7.575, 3.194, 5.446], [10.259, 0.662, 14.869], [3.106, 9.874, 11.684], [5.433, 4.994, 9.833], [6.392, 5.873, 10.859], [7.595, 1.372, 11.454], [9.958, 4.16, 9.886], [4.936, 7.294, 6.941], [4.744, 4.622, 14.401], [9.076, 4.056, 11.29], [6.409, 2.52, 7.749], [6.594, 1.3, 8.81], [6.242, 6.45, 7.389], [10.141, 4.35, 12.576], [8.523, 5.543, 8.368], [0.718, 8.404, 10.788], [10.264, 0.127, 6.189], [5.187, 1.382, 9.642], [7.751, 5.006, 11.305], [8.747, 6.08, 17.833], [5.686, 6.621, 12.074], [3.478, 9.063, 13.021], [9.132, 2.937, 5.853], [0.816, 5.0, 5.776], [6.099, 10.469, 7.999], [1.499, 9.768, 11.36], [6.217, 2.586, 6.123], [9.75, 4.507, 8.242], [9.756, 2.16, 14.291], [9.269, 3.171, 7.457], [0.504, 5.069, 7.375], [4.152, 6.164, 6.065], [0.719, 6.55, 5.212], [3.93, 9.162, 10.461], [3.755, 4.588, 6.296], [1.11, 7.847, 16.335], [2.544, 9.824, 8.37], [3.454, 4.271, 7.859], [9.636, 9.897, 14.144], [7.463, 6.754, 8.381], [4.255, 4.348, 15.951], [7.865, 10.469, 12.099], [3.888, 0.28, 6.376], [4.923, 3.544, 5.797], [3.103, 8.556, 9.208], [9.679, 10.195, 7.652], [1.269, 9.918, 18.276], [2.783, 2.483, 21.836], [0.057, 2.475, 22.03], [4.187, 7.724, 22.326], [2.815, 0.726, 23.787], [8.067, 0.726, 23.787], [10.159, 0.705, 18.356], [3.6, 0.926, 11.798], [0.051, 5.971, 22.035], [8.061, 4.225, 23.801], [1.551, 4.204, 20.229], [6.356, 9.628, 18.517], [9.446, 2.635, 17.839], [8.498, 7.313, 14.999], [9.434, 4.222, 22.326], [2.811, 4.223, 23.796], [0.376, 0.72, 23.845], [3.702, 5.795, 13.789], [2.774, 5.969, 21.839], [1.003, 1.983, 19.187], [8.024, 5.969, 21.84], [7.917, 6.002, 19.718], [8.034, 2.485, 21.84], [0.058, 9.469, 22.027], [3.889, 9.17, 18.031], [3.968, 7.696, 20.193], [1.525, 2.474, 23.418], [8.064, 7.722, 23.791], [9.031, 9.338, 18.053], [5.622, 7.729, 23.856], [4.976, 4.286, 17.973], [7.622, 5.875, 16.001], [3.787, 0.796, 16.38], [9.217, 4.448, 20.14], [4.187, 4.226, 22.325], [6.776, 2.477, 23.423], [5.303, 9.474, 22.034], [6.376, 8.744, 14.046], [2.755, 3.365, 17.718], [1.03, 5.597, 18.134], [9.203, 7.672, 20.148], [4.029, 4.318, 20.083], [9.475, 0.646, 16.317], [0.372, 7.723, 23.851], [5.096, 0.59, 17.849], [5.627, 0.726, 23.848], [9.439, 7.72, 22.323], [5.62, 4.225, 23.854], [2.668, 9.306, 19.692], [4.193, 0.727, 22.322], [2.812, 7.722, 23.793], [6.771, 5.974, 23.426], [5.308, 2.478, 22.033], [4.783, 7.719, 13.682], [5.3, 5.977, 22.04], [2.543, 5.916, 19.731], [2.781, 9.473, 21.837], [0.124, 3.925, 18.87], [7.953, 9.31, 19.764], [6.574, 0.96, 16.552], [1.524, 9.47, 23.418], [1.474, 7.659, 19.762], [8.033, 9.473, 21.838], [2.917, 2.6, 19.655], [0.37, 4.221, 23.852], [9.444, 0.722, 22.32], [6.774, 9.474, 23.42], [3.647, 0.649, 19.994], [9.036, 4.408, 15.155], [1.52, 5.969, 23.422], [6.715, 7.699, 20.012], [5.327, 7.602, 18.544], [6.403, 7.294, 16.838], [2.804, 5.39, 10.224], [6.112, 2.027, 11.864], [8.048, 2.54, 16.237], [7.612, 9.301, 15.991], [2.35, 6.04, 16.064], [10.465, 7.629, 18.159], [6.217, 5.249, 14.478], [6.109, 5.584, 19.007], [6.751, 4.102, 16.945], [2.351, 4.597, 12.212], [5.006, 2.391, 18.655], [1.355, 0.765, 15.139], [9.164, 0.498, 20.075], [3.791, 7.85, 15.436], [2.512, 9.48, 16.138], [8.518, 8.38, 12.748], [2.819, 2.523, 15.608], [3.784, 6.136, 18.044], [1.204, 4.006, 14.596]]}, "structure_after_r2SCAN": {"cell_angstrom": [10.5, 10.5, 29.0], "elements": "O Si O O Si O O O O O O O Si Si O O Si Si O O Si O O O O O O Si Si O Si Si O Si Si Si O Si O O O Si Si O O O O O Si Si O O Si Si O O O O O O Si O O O O Si O O O O Si O O O O Hf O O Hf O O O O O O O Hf O O O O O O Hf O O O O Hf O O O Hf Hf O O Hf Hf O O O O O O O O Hf O Hf O Hf Hf O Hf O Hf O Hf O Hf Hf O Hf O O Hf O Hf Hf O O Hf O Hf O O O Gd La La Gd O O O La O O O O Gd La Gd O O", "tags": "11101010001001110000010010011111101100010101111100010010000101001011001012222211221111222121212211221211112221111112122212222121211121212221121111111111111111111111", "positions_angstrom": [[1.837, 7.734, 9.761], [10.085, 3.694, 14.074], [8.619, 2.559, 11.715], [10.174, 3.996, 5.144], [4.66, 1.873, 11.068], [6.128, 1.006, 5.622], [3.739, 3.17, 10.564], [4.032, 7.667, 8.246], [0.287, 7.834, 7.46], [8.171, 8.088, 7.81], [4.063, 3.309, 13.444], [9.475, 1.37, 5.536], [5.433, 10.312, 6.516], [3.903, 4.455, 9.456], [9.919, 8.717, 9.813], [7.823, 1.294, 9.779], [9.619, 8.668, 8.21], [2.504, 10.096, 6.778], [2.319, 4.42, 5.523], [2.261, 8.677, 5.976], [0.765, 8.012, 5.916], [7.004, 7.024, 9.9], [1.303, 0.606, 6.405], [10.314, 9.224, 5.305], [0.17, 7.376, 11.899], [5.412, 8.695, 6.199], [7.575, 3.194, 5.446], [10.267, 0.573, 14.677], [3.107, 9.827, 11.743], [5.464, 4.895, 9.746], [6.35, 5.809, 10.789], [7.559, 1.36, 11.428], [9.95, 4.145, 9.871], [4.936, 7.294, 6.941], [4.624, 4.644, 14.199], [9.036, 4.034, 11.253], [6.409, 2.52, 7.749], [6.594, 1.3, 8.81], [6.242, 6.45, 7.389], [10.105, 4.327, 12.512], [8.523, 5.543, 8.368], [0.733, 8.349, 10.776], [10.264, 0.127, 6.189], [5.193, 1.362, 9.657], [7.722, 4.995, 11.274], [8.697, 5.932, 17.639], [5.53, 6.528, 11.935], [3.481, 9.044, 13.105], [9.132, 2.937, 5.853], [0.816, 5.0, 5.776], [6.099, 10.469, 7.999], [1.502, 9.69, 11.405], [6.217, 2.586, 6.123], [9.75, 4.507, 8.242], [9.725, 2.081, 14.158], [9.269, 3.171, 7.457], [0.504, 5.069, 7.375], [4.152, 6.164, 6.065], [0.719, 6.55, 5.212], [3.917, 9.117, 10.504], [3.755, 4.588, 6.296], [1.1, 7.74, 16.117], [2.544, 9.824, 8.37], [3.454, 4.271, 7.859], [9.62, 9.818, 13.949], [7.463, 6.754, 8.381], [4.182, 4.284, 15.738], [7.792, 10.434, 12.023], [3.888, 0.28, 6.376], [4.923, 3.544, 5.797], [3.11, 8.555, 9.215], [9.679, 10.195, 7.652], [1.198, 9.764, 18.143], [2.749, 2.312, 21.617], [0.023, 2.304, 21.812], [4.153, 7.553, 22.107], [2.781, 0.555, 23.568], [8.033, 0.556, 23.568], [10.122, 0.565, 18.19], [3.584, 0.891, 11.804], [0.017, 5.8, 21.816], [8.027, 4.054, 23.583], [1.517, 4.034, 20.024], [6.274, 9.52, 18.451], [9.338, 2.489, 17.728], [8.5, 7.199, 14.838], [9.4, 4.051, 22.108], [2.777, 4.052, 23.578], [0.342, 0.549, 23.627], [3.495, 5.746, 13.612], [2.741, 5.798, 21.62], [0.998, 1.852, 18.92], [7.99, 5.798, 21.622], [7.88, 5.847, 19.52], [8.0, 2.314, 21.622], [0.024, 9.298, 21.808], [3.847, 9.016, 17.834], [3.944, 7.544, 19.998], [1.491, 2.303, 23.2], [8.03, 7.551, 23.573], [8.956, 9.228, 17.867], [5.589, 7.558, 23.637], [4.913, 4.164, 17.756], [7.57, 5.817, 15.853], [3.782, 0.664, 16.215], [9.193, 4.304, 19.945], [4.153, 4.054, 22.107], [6.742, 2.306, 23.204], [5.27, 9.303, 21.815], [6.399, 8.621, 13.866], [2.762, 3.266, 17.515], [0.973, 5.439, 17.951], [9.16, 7.512, 19.951], [3.987, 4.172, 19.881], [9.547, 0.525, 16.15], [0.339, 7.552, 23.632], [5.03, 0.441, 17.727], [5.593, 0.554, 23.63], [9.405, 7.549, 22.104], [5.586, 4.054, 23.636], [2.636, 9.145, 19.478], [4.159, 0.556, 22.103], [2.778, 7.551, 23.575], [6.737, 5.804, 23.207], [5.274, 2.307, 21.814], [4.817, 7.574, 13.622], [5.266, 5.806, 21.821], [2.501, 5.749, 19.541], [2.748, 9.302, 21.619], [0.083, 3.767, 18.682], [7.908, 9.152, 19.584], [6.539, 0.79, 16.442], [1.49, 9.299, 23.2], [1.467, 7.491, 19.554], [8.0, 9.302, 21.62], [2.892, 2.457, 19.445], [0.336, 4.05, 23.634], [9.41, 0.551, 22.102], [6.74, 9.303, 23.202], [3.625, 0.496, 19.755], [8.923, 4.323, 14.992], [1.486, 5.798, 23.204], [6.695, 7.522, 19.802], [5.286, 7.464, 18.365], [6.436, 7.274, 16.701], [2.849, 5.413, 10.171], [6.09, 2.038, 11.854], [7.971, 2.41, 16.08], [7.612, 9.22, 15.831], [2.265, 5.884, 15.919], [10.432, 7.523, 17.957], [5.991, 5.501, 14.331], [6.092, 5.426, 18.763], [6.635, 4.021, 16.625], [2.176, 4.598, 12.062], [4.965, 2.275, 18.438], [1.376, 0.664, 14.827], [9.153, 0.323, 19.907], [3.86, 7.642, 15.356], [2.55, 9.33, 15.811], [8.502, 8.305, 12.604], [2.856, 2.395, 15.394], [3.746, 5.991, 17.872], [1.136, 3.913, 14.523]]}, "run_times": ["melt and quench of 2 cells with the learned potential PET-MAD, 64 runs (164 atoms): 2,233 to 5,214 s each on 4 vCPUs (AMD EPYC, Intel Xeon).", "r²SCAN relaxation in VASP, 128 runs (164 atoms): 1,324 to 6,794 s each on 16 vCPUs (AMD EPYC, Intel Xeon).", "HSE06 single point in VASP, 4 runs (164 atoms): 1,535 to 2,508 s each on 16 vCPUs (AMD EPYC)."]}